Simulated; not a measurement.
{"formula": "Ca5Cu6O12", "space_group": "P2/c", "property": "pair of antisites", "of": {"defect": "Ca and Cu on each other's sites", "charge": 0}, "method": {"name": "r²SCAN supercell, relaxed in a fixed cell", "program": "dft", "known_error": "It wasn't checked against measurement; in seven tests a larger cell changed it by up to 0.34 eV, and may change it by more where the two atoms aren't neighbours or leave their sites."}, "notes": ["Those differ slightly, which adds to the error of any difference between the runs, and can by itself fail a check.", "Only the neutral defect was calculated, though in a crystal with a gap a charged one may cost less.", "An element's sites are numbered in the order in which the structure lists them.", "The remaining notes are on the crystal's structure and ground state.", "r²SCAN can choose the wrong magnetic order, or give one to a crystal that really has none."], "caution": "The crystal's structure or ground state is in some doubt; see the notes after the results.", "values": {"energy_to_exchange_two_nearby_atoms_eV": null}, "structure": {"cell": {"a": 5.434, "b": 6.354, "c": 16.799, "beta": 104.76}, "sites": [["Ca", "2e", 0, 0.26, 0.25], ["Ca", "4g", 0.005, 0.2505, 0.452], ["Ca", "4g", 0.0126, 0.2443, 0.8545], ["Cu", "2b", 0.5, 0.5, 0], ["Cu", "2f", 0.5, 0.018, 0.25], ["Cu", "4g", 0.4929, 0.0126, 0.082], ["Cu", "4g", 0.494, 0.4828, 0.6655], ["O", "4g", 0.2485, 0.4407, 0.5649], ["O", "4g", 0.2513, 0.0613, 0.9771], ["O", "4g", 0.2524, 0.0496, 0.1527], ["O", "4g", 0.2637, 0.4568, 0.3929], ["O", "4g", 0.264, 0.4693, 0.7323], ["O", "4g", 0.2704, 0.0038, 0.8117]], "relaxed_in": "r²SCAN", "starting_structure": "a calculated one from the Materials Project"}, "ground_state": {"method": "r²SCAN", "program": "dft", "energy_above_hull_meV_per_atom": 14, "magnetic_order": "antiferromagnetic"}, "notes_on_the_results": {"notes": ["Its energy isn't settled. The relaxation of its likeliest form didn't finish, and that may lie lower than the rest. The crystal itself has a lower form, into which the defect lets it relax. With both atoms back on their own sites, the supercell of 184 atoms relaxes to 2 meV per atom under the crystal, or 0.44 eV in all. There O has moved furthest, by 0.17 Å, and to within 0.1 Å the space group is P2_1/c. In a supercell of 184 atoms that repeats every 12.6 Å, the calculation gave 1.40 eV for the exchange of Ca3–Cu1 (3.51 Å). The swap is set against the supercell relaxed without it, which lies 0.44 eV under the undistorted crystal. A lone swap's energy in this crystal may be very different, so nothing here counts as a value. A learned potential (PET-OMat) gave DFT its first guess.", "The remaining notes are on the crystal's structure and ground state.", "Without a U, the gap in r²SCAN of a compound with moments on an open d shell can be several times too narrow."]}, "run_times": {"this_property": ["Choice of a supercell: 1 s on 16 vCPUs (Intel Xeon).", "The learned potential PET-OMat, relaxations of a supercell with an antisite pair (184 atoms, 16 defect positions): 4.1 min on 16 vCPUs (Intel Xeon).", "r²SCAN relaxation in a fixed cell, unfinished, 3 runs (184 atoms, 9 k-points, spin-polarised): 8.5 h each on 16 vCPUs (AMD EPYC), summing to 25 h.", "r²SCAN relaxation in a fixed cell, 18 runs (184 atoms, 9 k-points, spin-polarised): from 12 min (7 steps) to 36 min (18 steps) on 16 vCPUs (AMD EPYC), summing to 6.5 h.", "r²SCAN single point, 29 runs (spin-polarised): from 71 s (92 atoms, 18 k-points) to 16 min (184 atoms, 18 k-points) on 16 vCPUs (AMD EPYC), summing to 4.4 h.", "r²SCAN single point (184 atoms, 9 k-points, spin-polarised): 3.3 h on 16 vCPUs (AMD EPYC).", "Together these used 635 vCPU-hours.", "Its runs, timed or not, include those on the perfect crystal."]}}